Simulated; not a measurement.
{"formula": "BaDy2CoO5", "space_group": "Immm", "property": "orbital make-up of the electronic states", "method": {"name": "r²SCAN+U (U = 2.3 eV on Co), with Löwdin's projections of the states", "program": "our DFT code", "known_error": "In our tests on eleven compounds of Cr to Ni, VASP's U, which acts on other orbitals than our DFT code's, gave the d states 1 to 9 points more of the valence edge, in one made the lowest empty state another band's, and moved the d states' centre up by up to 0.4 eV and the anion's p down by up to 0.6 in the five where those were compared, while another choice of orbitals often changes a share by 10 to 60% of itself."}, "notes": ["Our DFT code projects the states on free atoms' orbitals, made orthogonal by Löwdin's method, and our own script averages over energy, so counts and shares are approximate.", "A shell's centre is the mean energy of the middle 80% of its filled states, over all its element's atoms, and its marks are the means around their 10% and 90% points. Its count includes its share of the bonds, so a formally empty shell has one too.", "What a shell has below the lowest energy that is counted, as in the 2s bands of N, O and F, is left out, so its count can be short.", "Energies are from the valence-band top, and states are counted down to −12 eV, or −17 for Ba 5p. A shell may have gaps between its marks, so its centre is a mean and needn't be a level. Weight in a distant band can pull a mark far out, and the centre too.", "The U lowers the filled states of the shell that it acts on and raises the empty ones, so these figures depend on its size.", "The shares of the highest filled and the lowest empty state are means over any states that are degenerate with them. Those within 0.3 eV can differ, since a flatter band nearby can outweigh that state.", "The rest of the states lies in shells that aren't named, such as most elements' outer s, or in no orbital, as between the atoms. Most metals' empty p shells aren't projected on, so their neighbours' counts and shares take in part of that weight.", "The empty d shell of Ba is projected on for the shares, and not for the counts.", "The d shells of Ba and Dy are wide enough to take in part of the neighbours' states, so their weight in the filled states can be too high.", "These states are calculated without spin–orbit coupling, which would split Ba 5p.", "The remaining notes are on the crystal's structure and ground state.", "A real form can lie above another if it is made at high pressure or temperature. DFT can also misrank two forms, as r²SCAN puts rutile above anatase, and hcp Co above bcc.", "Dy is calculated as trivalent, with its 4f electrons held in the core, so their moment and levels are left out. Its PAW file is pslibrary's, regenerated with an added f projector that was set by agreement with VASP.", "In our tests on oxides, the gap in r²SCAN with a U missed measured ones by 0.5 eV on average, and was about as often too wide as too narrow.", "r²SCAN+U can choose the wrong magnetic order, or give one to a crystal that really has none."], "caution": "The crystal's structure or ground state is in some doubt; see the notes after the results.", "values": {"filled_shells": {"Ba 5p": {"electrons_per_atom": 5.9, "centre_eV": -12.29, "lower_mark_eV": -12.5, "upper_mark_eV": -11.5}, "Dy 5d": {"electrons_per_atom": 1.3, "centre_eV": -3.38, "lower_mark_eV": -4.8, "upper_mark_eV": -1.9}, "Co 3d": {"electrons_per_atom": 7.2, "centre_eV": -2.88, "lower_mark_eV": -5.4, "upper_mark_eV": -0.3}, "O 2p": {"electrons_per_atom": 5.1, "centre_eV": -2.83, "lower_mark_eV": -4.8, "upper_mark_eV": -1.3}}, "shares_within_0.3_eV_of_the_valence_band_top_percent": {"Co 3d": 58, "O 2p": 38, "Dy 5d": 2, "Ba 5d": 1, "the rest": 2}, "shares_within_0.3_eV_of_the_conduction_band_bottom_percent": {"Ba 5d": 61, "Dy 5d": 28, "O 2p": 7, "Co 3d": 1, "the rest": 4}, "shares_of_the_highest_filled_state_percent": {"Co 3d": 66, "O 2p": 31, "Dy 5d": 1, "the rest": 2}, "shares_of_the_lowest_empty_state_percent": {"Ba 5d": 64, "Dy 5d": 27, "O 2p": 5, "Co 3d": 1, "the rest": 4}}, "structure": {"cell": {"a": 3.747, "b": 5.772, "c": 11.476}, "sites": [["Ba", "2a", 0, 0, 0], ["Dy", "4j", 0.5, 0, 0.2965], ["Co", "2c", 0.5, 0.5, 0], ["O", "2d", 0.5, 0, 0.5], ["O", "8l", 0, 0.241, 0.3491]], "relaxed_in": "r²SCAN+U (U = 2.3 eV on Co)", "starting_structure": "a measured one from the Crystallography Open Database"}, "ground_state": {"method": "r²SCAN+U", "program": "our DFT code", "energy_above_hull_meV_per_atom": 12, "magnetic_order_without_4f_moments": "antiferromagnetic"}, "notes_on_the_results": {"notes": ["The highest energy at which Ba 5p holds most of the states is −11.83 eV, and the next band begins 5.00 eV above that.", "The remaining notes are on the crystal's structure and ground state.", "The crystal lies 12 meV per atom above another structure of this formula, one from the Materials Project in space group Pnma.", "The electrons with a U may settle in several states, and this is the lowest that a search found in this cell."]}, "run_times": {"this_property": ["Our DFT code, r²SCAN+U single point with density of states, 2 runs (18 atoms, 100 k-points, 968-point k-mesh for the density of states, spin-polarised): 49 to 55 s each on 16 vCPUs (AMD EPYC).", "Of these, the runs added for the analysis of the shells (methods run: r²SCAN+U) used 13 vCPU-minutes.", "Of these, the runs added for the analysis of the band edges (methods run: r²SCAN+U) used 15 vCPU-minutes.", "A calculation may also rest on runs that weren't added for it."]}}